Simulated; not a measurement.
{"material": "amorphous Si₀.₈B₀.₂O₀.₇₆N₀.₇₆ on GaN", "family": "amorphous insulators on GaN and silicon carbide", "design": {"channel": "GaN", "host": "Si", "guest": "B", "share": 0.2, "nitrogen": 0.5}, "what": "one periodic stack of amorphous Si₀.₈B₀.₂O₀.₇₆N₀.₇₆ and GaN(0001), with two interfaces", "formula": "Ga120B11H18N165O46Si44", "method": "Quenched from the melt with the learned potential PET-MAD, and partly relaxed in r²SCAN with the channel's inner planes held. The barriers use this stack's line-up, HSE06 edges for the channel, and dielectric-dependent PBE0 edges for the vibrating glass. The channel is two mirrored halves, whose backs are capped with hydrogen and face each other across a gap.", "check_against_measurements": {"summary": "Barriers for holes were compared with 18 photoemission values from three groups, mostly of simple oxides on GaN. A change of insulator within one group's values was 0.63 eV off, against 1.03 eV for predicting no change, but among the metal oxides alone it was hardly better than predicting no change. Barriers for electrons failed the same check (1.6 eV off, no better than no change), and oxynitrides, the interface's own dipole and the other properties are unchecked.", "properties": {"barrier for holes": {"bar": "missed, with an error in a change of 0.63 eV, where 0.5 was allowed and predicting no change gives 1.03", "least_change_taken_as_resolved": "0.65 eV"}}, "failed": {"barrier for electrons": "an error in a change of 1.63 eV, against a bar of 0.50 and 1.60 for predicting no change"}}, "known_limit": "Against 12 measured cases on GaN and SiC, ten of this method's conduction edges were within about 0.8 eV, as often high as low. MgO's was about 3 eV too low, and that of an oxide of Al and Ti 1.5 eV too high. So a change in the barrier for electrons between insulators was no better than predicting none.", "caveats": ["By our own rule, a cell is partly crystallised if its cations' strongest Bragg peak is over half a perfect crystal's. Glassy ones have 0.15 to 0.4 of it, and some lie between.", "The hybrid's gaps of these glasses can miss those of real films by about 2 eV either way. Silica's is 9.9 eV against a measured 8.9 (Afanas'ev and Stesmans, 2000), and MgO's barriers on GaN are 2.3 eV for holes and 0.1 for electrons, against a measured 1.2 and 2.8 (Supardan and colleagues, 2019)."], "against_photoemission": "This very pair wasn't compared. In the check's SiO₂ on GaN, the barrier for holes is within 0.1 eV of the median of 2 series of measurements (whose values span 1.2 eV). In the check's Si₃N₄ on GaN, the barrier for holes is 0.53 eV above one group's measured value. Nitrogen moves the valence edge, and this design may miss by another amount.", "quench_ps": 13.8, "partly_crystallised": false, "strongest_bragg_peak_of_the_cations": 0.196, "barriers_ev": {"electrons": 3.38, "holes": 0.165}, "r2scan_gap_at_one_k_point_ev": 1.019, "largest_force_left_ev_angstrom": 0.049, "structure_from_learned_potential": {"lattice_angstrom": [[9.567, 5.524, 0.0], [-9.567, 5.524, 0.0], [0.0, 0.0, 47.144]], "sites_fractional": [["Ga", 0.0055, 0.4969, 0.5974], ["Ga", 0.1668, 0.8408, 0.596], ["Ga", 0.0023, 0.0101, 0.5927], ["Ga", 0.1787, 0.34, 0.5979], ["Ga", 0.3342, 0.6758, 0.5949], ["Ga", 0.3349, 0.1705, 0.5923], ["Ga", 0.4981, 0.5026, 0.5887], ["Ga", 0.6642, 0.8375, 0.5932], ["Ga", 0.4988, 0.01, 0.5958], ["Ga", 0.6693, 0.3479, 0.5972], ["Ga", 0.8389, 0.6764, 0.595], ["Ga", 0.8313, 0.1661, 0.5981], ["N", 0.1629, 0.6702, 0.5824], ["N", 0.3333, 0.0025, 0.5801], ["N", 0.1708, 0.1766, 0.5797], ["N", 0.3351, 0.5092, 0.5808], ["N", 0.4999, 0.8425, 0.5817], ["N", 0.5031, 0.3383, 0.5807], ["N", 0.6681, 0.669, 0.5814], ["N", 0.831, 0.0045, 0.5813], ["N", 0.672, 0.1791, 0.5839], ["N", 0.8419, 0.5078, 0.5835], ["N", 1.0, 0.8395, 0.581], ["N", 0.003, 0.329, 0.5833], ["Ga", 0.1651, 0.667, 0.5407], ["Ga", 0.3331, 0.9994, 0.5396], ["Ga", 0.1673, 0.1688, 0.5393], ["Ga", 0.3312, 0.5004, 0.5392], ["Ga", 0.4992, 0.8347, 0.5401], ["Ga", 0.5007, 0.3325, 0.539], ["Ga", 0.6684, 0.668, 0.5392], ["Ga", 0.8336, 0.0019, 0.5399], ["Ga", 0.6682, 0.1685, 0.5412], ["Ga", 0.8354, 0.5009, 0.5409], ["Ga", 0.0008, 0.8342, 0.5398], ["Ga", 0.0004, 0.3319, 0.5413], ["N", 0.0, 0.5, 0.5265], ["N", 0.1667, 0.8333, 0.5265], ["N", 0.0, 0.0, 0.5265], ["N", 0.1667, 0.3333, 0.5265], ["N", 0.3333, 0.6667, 0.5265], ["N", 0.3333, 0.1667, 0.5265], ["N", 0.5, 0.5, 0.5265], ["N", 0.6667, 0.8333, 0.5265], ["N", 0.5, 0.0, 0.5265], ["N", 0.6667, 0.3333, 0.5265], ["N", 0.8333, 0.6667, 0.5265], ["N", 0.8333, 0.1667, 0.5265], ["Ga", 0.0, 0.5, 0.485], ["Ga", 0.1667, 0.8333, 0.485], ["Ga", 0.0, 0.0, 0.485], ["Ga", 0.1667, 0.3333, 0.485], ["Ga", 0.3333, 0.6667, 0.485], ["Ga", 0.3333, 0.1667, 0.485], ["Ga", 0.5, 0.5, 0.485], ["Ga", 0.6667, 0.8333, 0.485], ["Ga", 0.5, 0.0, 0.485], ["Ga", 0.6667, 0.3333, 0.485], ["Ga", 0.8333, 0.6667, 0.485], ["Ga", 0.8333, 0.1667, 0.485], ["N", 0.1667, 0.6667, 0.4714], ["N", 0.3333, 1.0, 0.4714], ["N", 0.1667, 0.1667, 0.4714], ["N", 0.3333, 0.5, 0.4714], ["N", 0.5, 0.8333, 0.4714], ["N", 0.5, 0.3333, 0.4714], ["N", 0.6667, 0.6667, 0.4714], ["N", 0.8333, 1.0, 0.4714], ["N", 0.6667, 0.1667, 0.4714], ["N", 0.8333, 0.5, 0.4714], ["N", 0.0, 0.8333, 0.4714], ["N", 1.0, 0.3333, 0.4714], ["Ga", 0.1667, 0.6667, 0.4299], ["Ga", 0.3333, 1.0, 0.4299], ["Ga", 0.1667, 0.1667, 0.4299], ["Ga", 0.3333, 0.5, 0.4299], ["Ga", 0.5, 0.8333, 0.4299], ["Ga", 0.5, 0.3333, 0.4299], ["Ga", 0.6667, 0.6667, 0.4299], ["Ga", 0.8333, 1.0, 0.4299], ["Ga", 0.6667, 0.1667, 0.4299], ["Ga", 0.8333, 0.5, 0.4299], ["Ga", 0.0, 0.8333, 0.4299], ["Ga", 1.0, 0.3333, 0.4299], ["N", 0.0, 0.5, 0.4163], ["N", 0.1667, 0.8333, 0.4163], ["N", 0.0, 0.0, 0.4163], ["N", 0.1667, 0.3333, 0.4163], ["N", 0.3333, 0.6667, 0.4163], ["N", 0.3333, 0.1667, 0.4163], ["N", 0.5, 0.5, 0.4163], ["N", 0.6667, 0.8333, 0.4163], ["N", 0.5, 0.0, 0.4163], ["N", 0.6667, 0.3333, 0.4163], ["N", 0.8333, 0.6667, 0.4163], ["N", 0.8333, 0.1667, 0.4163], ["Ga", 0.0, 0.5, 0.3748], ["Ga", 0.1667, 0.8333, 0.3748], ["Ga", 0.0, 0.0, 0.3748], ["Ga", 0.1667, 0.3333, 0.3748], ["Ga", 0.3333, 0.6667, 0.3748], ["Ga", 0.3333, 0.1667, 0.3748], ["Ga", 0.5, 0.5, 0.3748], ["Ga", 0.6667, 0.8333, 0.3748], ["Ga", 0.5, 0.0, 0.3748], ["Ga", 0.6667, 0.3333, 0.3748], ["Ga", 0.8333, 0.6667, 0.3748], ["Ga", 0.8333, 0.1667, 0.3748], ["N", 0.1667, 0.6667, 0.3612], ["N", 0.3333, 1.0, 0.3612], ["N", 0.1667, 0.1667, 0.3612], ["N", 0.3333, 0.5, 0.3612], ["N", 0.5, 0.8333, 0.3612], ["N", 0.5, 0.3333, 0.3612], ["N", 0.6667, 0.6667, 0.3612], ["N", 0.8333, 1.0, 0.3612], ["N", 0.6667, 0.1667, 0.3612], ["N", 0.8333, 0.5, 0.3612], ["N", 0.0, 0.8333, 0.3612], ["N", 1.0, 0.3333, 0.3612], ["H", 0.3333, 1.0, 0.3396], ["H", 0.1667, 0.1667, 0.3396], ["H", 0.3333, 0.5, 0.3396], ["H", 0.5, 0.8333, 0.3396], ["H", 0.6667, 0.6667, 0.3396], ["H", 0.6667, 0.1667, 0.3396], ["H", 0.8333, 0.5, 0.3396], ["H", 0.0, 0.8333, 0.3396], ["H", 1.0, 0.3333, 0.3396], ["Ga", 0.0002, 0.5092, 0.9983], ["Ga", 0.1702, 0.8146, 0.9967], ["Ga", 0.9978, 0.9933, 0.0008], ["Ga", 0.1696, 0.3288, 0.0018], ["Ga", 0.3307, 0.6515, 0.0022], ["Ga", 0.3328, 0.1616, 0.0043], ["Ga", 0.5011, 0.4961, 0.0021], ["Ga", 0.6581, 0.8261, 0.9999], ["Ga", 0.4912, 0.9854, 0.0013], ["Ga", 0.6604, 0.3219, 0.9992], ["Ga", 0.8279, 0.6571, 0.9972], ["Ga", 0.8333, 0.1575, 0.0013], ["N", 0.168, 0.6575, 0.0161], ["N", 0.3298, 0.9932, 0.0134], ["N", 0.165, 0.1599, 0.0148], ["N", 0.334, 0.4884, 0.0164], ["N", 0.4939, 0.8239, 0.0147], ["N", 0.499, 0.3272, 0.015], ["N", 0.6683, 0.6664, 0.0134], ["N", 0.8294, 0.9909, 0.0139], ["N", 0.6653, 0.1573, 0.0129], ["N", 0.8266, 0.4898, 0.013], ["N", 0.0018, 0.8251, 0.0105], ["N", 0.9991, 0.3318, 0.0099], ["Ga", 0.1669, 0.6662, 0.0558], ["Ga", 0.3322, 0.9976, 0.0553], ["Ga", 0.1663, 0.1659, 0.0561], ["Ga", 0.3339, 0.4993, 0.0565], ["Ga", 0.4992, 0.8319, 0.0557], ["Ga", 0.5006, 0.3333, 0.056], ["Ga", 0.668, 0.6673, 0.0549], ["Ga", 0.8326, 0.9982, 0.0555], ["Ga", 0.6665, 0.1663, 0.055], ["Ga", 0.8328, 0.4991, 0.0544], ["Ga", 0.0006, 0.8309, 0.0536], ["Ga", 0.0002, 0.3348, 0.0545], ["N", 0.0, 0.5, 0.0687], ["N", 0.1667, 0.8333, 0.0687], ["N", 0.0, 0.0, 0.0687], ["N", 0.1667, 0.3333, 0.0687], ["N", 0.3333, 0.6667, 0.0687], ["N", 0.3333, 0.1667, 0.0687], ["N", 0.5, 0.5, 0.0687], ["N", 0.6667, 0.8333, 0.0687], ["N", 0.5, 0.0, 0.0687], ["N", 0.6667, 0.3333, 0.0687], ["N", 0.8333, 0.6667, 0.0687], ["N", 0.8333, 0.1667, 0.0687], ["Ga", 0.0, 0.5, 0.1102], ["Ga", 0.1667, 0.8333, 0.1102], ["Ga", 0.0, 0.0, 0.1102], ["Ga", 0.1667, 0.3333, 0.1102], ["Ga", 0.3333, 0.6667, 0.1102], ["Ga", 0.3333, 0.1667, 0.1102], ["Ga", 0.5, 0.5, 0.1102], ["Ga", 0.6667, 0.8333, 0.1102], ["Ga", 0.5, 0.0, 0.1102], ["Ga", 0.6667, 0.3333, 0.1102], ["Ga", 0.8333, 0.6667, 0.1102], ["Ga", 0.8333, 0.1667, 0.1102], ["N", 0.1667, 0.6667, 0.1238], ["N", 0.3333, 1.0, 0.1238], ["N", 0.1667, 0.1667, 0.1238], ["N", 0.3333, 0.5, 0.1238], ["N", 0.5, 0.8333, 0.1238], ["N", 0.5, 0.3333, 0.1238], ["N", 0.6667, 0.6667, 0.1238], ["N", 0.8333, 1.0, 0.1238], ["N", 0.6667, 0.1667, 0.1238], ["N", 0.8333, 0.5, 0.1238], ["N", 0.0, 0.8333, 0.1238], ["N", 1.0, 0.3333, 0.1238], ["Ga", 0.1667, 0.6667, 0.1653], ["Ga", 0.3333, 1.0, 0.1653], ["Ga", 0.1667, 0.1667, 0.1653], ["Ga", 0.3333, 0.5, 0.1653], ["Ga", 0.5, 0.8333, 0.1653], ["Ga", 0.5, 0.3333, 0.1653], ["Ga", 0.6667, 0.6667, 0.1653], ["Ga", 0.8333, 1.0, 0.1653], ["Ga", 0.6667, 0.1667, 0.1653], ["Ga", 0.8333, 0.5, 0.1653], ["Ga", 0.0, 0.8333, 0.1653], ["Ga", 1.0, 0.3333, 0.1653], ["N", 0.0, 0.5, 0.1788], ["N", 0.1667, 0.8333, 0.1788], ["N", 0.0, 0.0, 0.1788], ["N", 0.1667, 0.3333, 0.1788], ["N", 0.3333, 0.6667, 0.1788], ["N", 0.3333, 0.1667, 0.1788], ["N", 0.5, 0.5, 0.1788], ["N", 0.6667, 0.8333, 0.1788], ["N", 0.5, 0.0, 0.1788], ["N", 0.6667, 0.3333, 0.1788], ["N", 0.8333, 0.6667, 0.1788], ["N", 0.8333, 0.1667, 0.1788], ["Ga", 0.0, 0.5, 0.2204], ["Ga", 0.1667, 0.8333, 0.2204], ["Ga", 0.0, 0.0, 0.2204], ["Ga", 0.1667, 0.3333, 0.2204], ["Ga", 0.3333, 0.6667, 0.2204], ["Ga", 0.3333, 0.1667, 0.2204], ["Ga", 0.5, 0.5, 0.2204], ["Ga", 0.6667, 0.8333, 0.2204], ["Ga", 0.5, 0.0, 0.2204], ["Ga", 0.6667, 0.3333, 0.2204], ["Ga", 0.8333, 0.6667, 0.2204], ["Ga", 0.8333, 0.1667, 0.2204], ["N", 0.1667, 0.6667, 0.2339], ["N", 0.3333, 1.0, 0.2339], ["N", 0.1667, 0.1667, 0.2339], ["N", 0.3333, 0.5, 0.2339], ["N", 0.5, 0.8333, 0.2339], ["N", 0.5, 0.3333, 0.2339], ["N", 0.6667, 0.6667, 0.2339], ["N", 0.8333, 1.0, 0.2339], ["N", 0.6667, 0.1667, 0.2339], ["N", 0.8333, 0.5, 0.2339], ["N", 0.0, 0.8333, 0.2339], ["N", 1.0, 0.3333, 0.2339], ["H", 0.3333, 1.0, 0.2556], ["H", 0.1667, 0.1667, 0.2556], ["H", 0.3333, 0.5, 0.2556], ["H", 0.5, 0.8333, 0.2556], ["H", 0.6667, 0.6667, 0.2556], ["H", 0.6667, 0.1667, 0.2556], ["H", 0.8333, 0.5, 0.2556], ["H", 0.0, 0.8333, 0.2556], ["H", 1.0, 0.3333, 0.2556], ["O", 0.5456, 0.8213, 0.7961], ["O", 0.3336, 0.1734, 0.7792], ["N", 0.2218, 0.521, 0.6811], ["O", 0.2972, 0.8274, 0.9664], ["O", 0.2644, 0.3945, 0.634], ["O", 0.6136, 0.8482, 0.9623], ["N", 0.9058, 0.5321, 0.912], ["N", 0.2891, 0.5792, 0.9643], ["N", 0.3463, 0.1396, 0.8437], ["N", 0.0597, 0.2467, 0.6715], ["O", 0.0186, 0.5226, 0.7698], ["Si", 0.7911, 0.5673, 0.7191], ["Si", 0.452, 0.3187, 0.8444], ["N", 0.8188, 0.3015, 0.785], ["O", 0.2078, 0.2821, 0.7475], ["Si", 0.4807, 0.0596, 0.6658], ["O", 0.2838, 0.7524, 0.7178], ["Si", 0.1738, 0.0177, 0.841], ["O", 0.9396, 0.8128, 0.7964], ["Si", 0.8929, 0.3825, 0.7536], ["N", 0.0133, 0.0485, 0.9623], ["N", 0.8258, 0.4874, 0.8645], ["O", 0.4991, 0.06, 0.6324], ["Si", 0.9225, 0.0832, 0.8325], ["Si", 0.1754, 0.15, 0.9481], ["Si", 0.6441, 0.9876, 0.9464], ["O", 0.2222, 0.3098, 0.9619], ["Si", 0.2327, 0.1508, 0.7528], ["Si", 0.3619, 0.2244, 0.6905], ["Si", 0.6313, 0.4725, 0.949], ["O", 0.4594, 0.6495, 0.709], ["N", 0.0687, 0.0693, 0.8224], ["Si", 0.4807, 0.1518, 0.9458], ["Si", 0.1832, 0.6433, 0.7662], ["O", 0.5921, 0.6595, 0.893], ["O", 0.2845, 0.5682, 0.8706], ["O", 0.4382, 0.585, 0.8081], ["Si", 0.1806, 0.0447, 0.6428], ["N", 0.4247, 0.4246, 0.8656], ["N", 0.3313, 0.9149, 0.6774], ["Si", 0.4964, 0.2436, 0.7886], ["B", 0.8191, 0.4074, 0.6957], ["O", 0.4899, 0.2042, 0.6788], ["O", 0.9764, 0.3093, 0.7387], ["N", 0.8809, 0.7207, 0.739], ["O", 0.2968, 0.6827, 0.7922], ["O", 0.1464, 0.1552, 0.9154], ["Si", 0.571, 0.5561, 0.808], ["O", 0.8524, 0.975, 0.9207], ["Si", 0.2396, 0.6735, 0.8854], ["N", 0.8034, 0.5224, 0.6841], ["Si", 0.4921, 0.9896, 0.8936], ["O", 0.1317, 0.6983, 0.6653], ["Si", 0.7281, 0.5484, 0.6552], ["Si", 0.9469, 0.0818, 0.6559], ["Si", 0.0752, 0.1129, 0.8839], ["N", 0.175, 0.8916, 0.6345], ["N", 0.8242, 0.4311, 0.7264], ["B", 0.8973, 0.0375, 0.9466], ["O", 0.6241, 0.0657, 0.6776], ["N", 0.6037, 0.3075, 0.9594], ["B", 0.9554, 0.5459, 0.8827], ["O", 0.7128, 0.8454, 0.7537], ["Si", 0.2795, 0.4239, 0.8787], ["Si", 0.9599, 0.3368, 0.8056], ["Si", 0.8387, 0.624, 0.8444], ["N", 0.0274, 0.8096, 0.9202], ["N", 0.1528, 0.8785, 0.7145], ["Si", 0.2969, 0.6112, 0.712], ["Si", 0.7406, 0.7857, 0.6535], ["B", 0.6637, 0.1828, 0.7823], ["N", 0.9699, 0.6391, 0.8234], ["O", 0.5415, 0.0469, 0.9604], ["O", 0.5994, 0.2494, 0.7634], ["O", 0.3165, 0.1303, 0.9576], ["N", 0.0471, 0.6245, 0.9641], ["Si", 0.2362, 0.3784, 0.668], ["Si", 0.3456, 0.4759, 0.9492], ["Si", 0.7015, 0.7288, 0.8668], ["Si", 0.1276, 0.3652, 0.7543], ["N", 0.5568, 0.1507, 0.8079], ["O", 0.153, 0.2734, 0.8704], ["B", 0.0385, 0.5744, 0.8385], ["Si", 0.1838, 0.5951, 0.6526], ["N", 0.3459, 0.4519, 0.9136], ["Si", 0.9823, 0.9759, 0.7917], ["Si", 0.5134, 0.1446, 0.8416], ["O", 0.8441, 0.9276, 0.6722], ["B", 0.0013, 0.8383, 0.8931], ["N", 0.0393, 0.4635, 0.6362], ["O", 0.9086, 0.2202, 0.8304], ["O", 0.0508, 0.473, 0.8266], ["N", 0.5065, 0.3815, 0.8103], ["Si", 0.9496, 0.656, 0.9388], ["Si", 0.065, 0.7783, 0.8019], ["Si", 0.5009, 0.4933, 0.8975], ["Si", 0.7676, 0.9833, 0.8914], ["O", 0.3201, 0.1765, 0.6303], ["Si", 0.5237, 0.5538, 0.6977], ["O", 0.5783, 0.2985, 0.8576], ["Si", 0.7681, 0.5236, 0.8948], ["N", 0.6337, 0.6248, 0.6689], ["N", 0.2288, 0.5403, 0.7445], ["Si", 0.965, 0.3216, 0.6572], ["N", 0.8549, 0.7265, 0.8778], ["N", 0.3053, 0.1369, 0.7225], ["N", 0.4997, 0.4979, 0.9619], ["N", 0.031, 0.0411, 0.6316], ["N", 0.3795, 0.3874, 0.6873], ["N", 0.6154, 0.4533, 0.9123], ["O", 0.6634, 0.8316, 0.6315], ["O", 0.8141, 0.0963, 0.9579], ["N", 0.6339, 0.5661, 0.725], ["Si", 0.6881, 0.9347, 0.7799], ["B", 0.7482, 0.1656, 0.6677], ["Si", 0.7194, 0.7011, 0.7503], ["O", 0.318, 0.6865, 0.633], ["O", 0.202, 0.64, 0.9182], ["N", 0.8382, 0.1526, 0.6431], ["O", 0.6656, 0.6208, 0.7803], ["N", 0.085, 0.6194, 0.8684], ["N", 0.2025, 0.0835, 0.6781], ["N", 0.794, 0.6088, 0.9576], ["N", 0.6891, 0.6346, 0.8367], ["N", 0.1384, 0.7779, 0.7696], ["B", 0.2046, 0.0222, 0.7046], ["O", 0.6849, 0.8661, 0.8663], ["B", 0.2578, 0.8465, 0.7039], ["O", 0.661, 0.0581, 0.7702], ["N", 0.8358, 0.9868, 0.8012], ["B", 0.2158, 0.8372, 0.6573], ["N", 0.832, 0.3039, 0.6791], ["O", 0.5483, 0.0517, 0.8627], ["Si", 0.2135, 0.671, 0.9517], ["O", 0.8259, 0.7042, 0.6368], ["N", 0.9118, 0.0717, 0.871], ["O", 0.0897, 0.3381, 0.7881], ["O", 0.6692, 0.425, 0.6327], ["B", 0.4261, 0.696, 0.7982], ["O", 0.3609, 0.8366, 0.8865], ["N", 0.6358, 0.9952, 0.9102], ["O", 0.1796, 0.8942, 0.8233], ["N", 0.0944, 0.9716, 0.8747], ["N", 0.0745, 0.9976, 0.76], ["Si", 0.0576, 0.8379, 0.7457], ["O", 0.4526, 0.0889, 0.9139]]}, "structure_after_r2scan": {"lattice_angstrom": [[9.567, 5.524, 0.0], [-9.567, 5.524, 0.0], [0.0, 0.0, 47.144]], "sites_fractional": [["Ga", 0.006, 0.4983, 0.5973], ["Ga", 0.1665, 0.8419, 0.5961], ["Ga", 0.0016, 0.0109, 0.593], ["Ga", 0.1785, 0.3402, 0.5981], ["Ga", 0.3339, 0.6764, 0.5951], ["Ga", 0.3348, 0.1705, 0.5924], ["Ga", 0.4982, 0.5019, 0.5904], ["Ga", 0.664, 0.8384, 0.5932], ["Ga", 0.4984, 0.011, 0.5963], ["Ga", 0.6683, 0.3487, 0.5971], ["Ga", 0.8377, 0.6772, 0.5954], ["Ga", 0.8313, 0.1669, 0.5984], ["N", 0.1633, 0.6714, 0.5821], ["N", 0.3336, 0.0033, 0.58], ["N", 0.1707, 0.177, 0.5796], ["N", 0.3362, 0.5101, 0.5811], ["N", 0.4997, 0.8436, 0.5818], ["N", 0.5025, 0.3385, 0.5805], ["N", 0.6671, 0.6693, 0.5816], ["N", 0.8308, 0.0056, 0.5812], ["N", 0.6719, 0.1799, 0.5839], ["N", 0.8416, 0.5091, 0.5834], ["N", 0.9992, 0.8403, 0.581], ["N", 0.003, 0.3298, 0.5832], ["Ga", 0.1652, 0.6673, 0.5408], ["Ga", 0.3333, 0.9995, 0.5397], ["Ga", 0.1672, 0.1689, 0.5395], ["Ga", 0.3317, 0.5005, 0.5397], ["Ga", 0.499, 0.835, 0.5404], ["Ga", 0.5005, 0.3328, 0.5393], ["Ga", 0.6678, 0.6676, 0.5396], ["Ga", 0.8337, 0.0021, 0.5401], ["Ga", 0.6681, 0.1686, 0.5415], ["Ga", 0.8354, 0.5013, 0.5412], ["Ga", 0.0006, 0.8343, 0.5401], ["Ga", 0.0004, 0.3318, 0.5415], ["N", 0.0, 0.5, 0.5265], ["N", 0.1667, 0.8333, 0.5265], ["N", 0.0, 0.0, 0.5265], ["N", 0.1667, 0.3333, 0.5265], ["N", 0.3333, 0.6667, 0.5265], ["N", 0.3333, 0.1667, 0.5265], ["N", 0.5, 0.5, 0.5265], ["N", 0.6667, 0.8333, 0.5265], ["N", 0.5, 0.0, 0.5265], ["N", 0.6667, 0.3333, 0.5265], ["N", 0.8333, 0.6667, 0.5265], ["N", 0.8333, 0.1667, 0.5265], ["Ga", 0.0, 0.5, 0.485], ["Ga", 0.1667, 0.8333, 0.485], ["Ga", 0.0, 0.0, 0.485], ["Ga", 0.1667, 0.3333, 0.485], ["Ga", 0.3333, 0.6667, 0.485], ["Ga", 0.3333, 0.1667, 0.485], ["Ga", 0.5, 0.5, 0.485], ["Ga", 0.6667, 0.8333, 0.485], ["Ga", 0.5, 0.0, 0.485], ["Ga", 0.6667, 0.3333, 0.485], ["Ga", 0.8333, 0.6667, 0.485], ["Ga", 0.8333, 0.1667, 0.485], ["N", 0.1667, 0.6667, 0.4714], ["N", 0.3333, 1.0, 0.4714], ["N", 0.1667, 0.1667, 0.4714], ["N", 0.3333, 0.5, 0.4714], ["N", 0.5, 0.8333, 0.4714], ["N", 0.5, 0.3333, 0.4714], ["N", 0.6667, 0.6667, 0.4714], ["N", 0.8333, 1.0, 0.4714], ["N", 0.6667, 0.1667, 0.4714], ["N", 0.8333, 0.5, 0.4714], ["N", 0.0, 0.8333, 0.4714], ["N", 1.0, 0.3333, 0.4714], ["Ga", 0.1667, 0.6667, 0.4299], ["Ga", 0.3333, 1.0, 0.4299], ["Ga", 0.1667, 0.1667, 0.4299], ["Ga", 0.3333, 0.5, 0.4299], ["Ga", 0.5, 0.8333, 0.4299], ["Ga", 0.5, 0.3333, 0.4299], ["Ga", 0.6667, 0.6667, 0.4299], ["Ga", 0.8333, 1.0, 0.4299], ["Ga", 0.6667, 0.1667, 0.4299], ["Ga", 0.8333, 0.5, 0.4299], ["Ga", 0.0, 0.8333, 0.4299], ["Ga", 1.0, 0.3333, 0.4299], ["N", 0.0, 0.5, 0.4163], ["N", 0.1667, 0.8333, 0.4163], ["N", 0.0, 0.0, 0.4163], ["N", 0.1667, 0.3333, 0.4163], ["N", 0.3333, 0.6667, 0.4163], ["N", 0.3333, 0.1667, 0.4163], ["N", 0.5, 0.5, 0.4163], ["N", 0.6667, 0.8333, 0.4163], ["N", 0.5, 0.0, 0.4163], ["N", 0.6667, 0.3333, 0.4163], ["N", 0.8333, 0.6667, 0.4163], ["N", 0.8333, 0.1667, 0.4163], ["Ga", 0.0, 0.5, 0.3748], ["Ga", 0.1667, 0.8333, 0.3748], ["Ga", 0.0, 0.0, 0.3748], ["Ga", 0.1667, 0.3333, 0.3748], ["Ga", 0.3333, 0.6667, 0.3748], ["Ga", 0.3333, 0.1667, 0.3748], ["Ga", 0.5, 0.5, 0.3748], ["Ga", 0.6667, 0.8333, 0.3748], ["Ga", 0.5, 0.0, 0.3748], ["Ga", 0.6667, 0.3333, 0.3748], ["Ga", 0.8333, 0.6667, 0.3748], ["Ga", 0.8333, 0.1667, 0.3748], ["N", 0.1667, 0.6667, 0.3612], ["N", 0.3333, 1.0, 0.3612], ["N", 0.1667, 0.1667, 0.3612], ["N", 0.3333, 0.5, 0.3612], ["N", 0.5, 0.8333, 0.3612], ["N", 0.5, 0.3333, 0.3612], ["N", 0.6667, 0.6667, 0.3612], ["N", 0.8333, 1.0, 0.3612], ["N", 0.6667, 0.1667, 0.3612], ["N", 0.8333, 0.5, 0.3612], ["N", 0.0, 0.8333, 0.3612], ["N", 1.0, 0.3333, 0.3612], ["H", 0.3333, 1.0, 0.3396], ["H", 0.1667, 0.1667, 0.3396], ["H", 0.3333, 0.5, 0.3396], ["H", 0.5, 0.8333, 0.3396], ["H", 0.6667, 0.6667, 0.3396], ["H", 0.6667, 0.1667, 0.3396], ["H", 0.8333, 0.5, 0.3396], ["H", 0.0, 0.8333, 0.3396], ["H", 1.0, 0.3333, 0.3396], ["Ga", 0.0005, 0.5098, 0.9979], ["Ga", 0.1683, 0.8125, 0.9961], ["Ga", 0.9971, 0.9932, 0.0005], ["Ga", 0.1695, 0.3284, 0.0013], ["Ga", 0.3302, 0.6508, 0.0019], ["Ga", 0.3325, 0.1615, 0.0032], ["Ga", 0.5008, 0.4959, 0.0015], ["Ga", 0.6576, 0.8265, 0.9997], ["Ga", 0.4882, 0.983, 0.0001], ["Ga", 0.6598, 0.3215, 0.9985], ["Ga", 0.8274, 0.6567, 0.9968], ["Ga", 0.832, 0.1572, 0.0003], ["N", 0.1682, 0.6572, 0.016], ["N", 0.329, 0.9933, 0.013], ["N", 0.1652, 0.1599, 0.0146], ["N", 0.3337, 0.4878, 0.0161], ["N", 0.4932, 0.8237, 0.0145], ["N", 0.4987, 0.327, 0.0147], ["N", 0.6679, 0.6666, 0.0133], ["N", 0.8289, 0.9915, 0.0137], ["N", 0.6639, 0.1562, 0.0124], ["N", 0.8265, 0.4892, 0.0128], ["N", 0.001, 0.8247, 0.0105], ["N", 0.9989, 0.3313, 0.0097], ["Ga", 0.1669, 0.6662, 0.0557], ["Ga", 0.3322, 0.9979, 0.0549], ["Ga", 0.1666, 0.1659, 0.0558], ["Ga", 0.3338, 0.4991, 0.0563], ["Ga", 0.4991, 0.8321, 0.0555], ["Ga", 0.5004, 0.3332, 0.0556], ["Ga", 0.6679, 0.6674, 0.0547], ["Ga", 0.8324, 0.9983, 0.0552], ["Ga", 0.6663, 0.1661, 0.0545], ["Ga", 0.8325, 0.4987, 0.0542], ["Ga", 0.0005, 0.8309, 0.0534], ["Ga", 0.0, 0.3347, 0.0541], ["N", 0.0, 0.5, 0.0687], ["N", 0.1667, 0.8333, 0.0687], ["N", 0.0, 0.0, 0.0687], ["N", 0.1667, 0.3333, 0.0687], ["N", 0.3333, 0.6667, 0.0687], ["N", 0.3333, 0.1667, 0.0687], ["N", 0.5, 0.5, 0.0687], ["N", 0.6667, 0.8333, 0.0687], ["N", 0.5, 0.0, 0.0687], ["N", 0.6667, 0.3333, 0.0687], ["N", 0.8333, 0.6667, 0.0687], ["N", 0.8333, 0.1667, 0.0687], ["Ga", 0.0, 0.5, 0.1102], ["Ga", 0.1667, 0.8333, 0.1102], ["Ga", 0.0, 0.0, 0.1102], ["Ga", 0.1667, 0.3333, 0.1102], ["Ga", 0.3333, 0.6667, 0.1102], ["Ga", 0.3333, 0.1667, 0.1102], ["Ga", 0.5, 0.5, 0.1102], ["Ga", 0.6667, 0.8333, 0.1102], ["Ga", 0.5, 0.0, 0.1102], ["Ga", 0.6667, 0.3333, 0.1102], ["Ga", 0.8333, 0.6667, 0.1102], ["Ga", 0.8333, 0.1667, 0.1102], ["N", 0.1667, 0.6667, 0.1238], ["N", 0.3333, 1.0, 0.1238], ["N", 0.1667, 0.1667, 0.1238], ["N", 0.3333, 0.5, 0.1238], ["N", 0.5, 0.8333, 0.1238], ["N", 0.5, 0.3333, 0.1238], ["N", 0.6667, 0.6667, 0.1238], ["N", 0.8333, 1.0, 0.1238], ["N", 0.6667, 0.1667, 0.1238], ["N", 0.8333, 0.5, 0.1238], ["N", 0.0, 0.8333, 0.1238], ["N", 1.0, 0.3333, 0.1238], ["Ga", 0.1667, 0.6667, 0.1653], ["Ga", 0.3333, 1.0, 0.1653], ["Ga", 0.1667, 0.1667, 0.1653], ["Ga", 0.3333, 0.5, 0.1653], ["Ga", 0.5, 0.8333, 0.1653], ["Ga", 0.5, 0.3333, 0.1653], ["Ga", 0.6667, 0.6667, 0.1653], ["Ga", 0.8333, 1.0, 0.1653], ["Ga", 0.6667, 0.1667, 0.1653], ["Ga", 0.8333, 0.5, 0.1653], ["Ga", 0.0, 0.8333, 0.1653], ["Ga", 1.0, 0.3333, 0.1653], ["N", 0.0, 0.5, 0.1788], ["N", 0.1667, 0.8333, 0.1788], ["N", 0.0, 0.0, 0.1788], ["N", 0.1667, 0.3333, 0.1788], ["N", 0.3333, 0.6667, 0.1788], ["N", 0.3333, 0.1667, 0.1788], ["N", 0.5, 0.5, 0.1788], ["N", 0.6667, 0.8333, 0.1788], ["N", 0.5, 0.0, 0.1788], ["N", 0.6667, 0.3333, 0.1788], ["N", 0.8333, 0.6667, 0.1788], ["N", 0.8333, 0.1667, 0.1788], ["Ga", 0.0, 0.5, 0.2204], ["Ga", 0.1667, 0.8333, 0.2204], ["Ga", 0.0, 0.0, 0.2204], ["Ga", 0.1667, 0.3333, 0.2204], ["Ga", 0.3333, 0.6667, 0.2204], ["Ga", 0.3333, 0.1667, 0.2204], ["Ga", 0.5, 0.5, 0.2204], ["Ga", 0.6667, 0.8333, 0.2204], ["Ga", 0.5, 0.0, 0.2204], ["Ga", 0.6667, 0.3333, 0.2204], ["Ga", 0.8333, 0.6667, 0.2204], ["Ga", 0.8333, 0.1667, 0.2204], ["N", 0.1667, 0.6667, 0.2339], ["N", 0.3333, 1.0, 0.2339], ["N", 0.1667, 0.1667, 0.2339], ["N", 0.3333, 0.5, 0.2339], ["N", 0.5, 0.8333, 0.2339], ["N", 0.5, 0.3333, 0.2339], ["N", 0.6667, 0.6667, 0.2339], ["N", 0.8333, 1.0, 0.2339], ["N", 0.6667, 0.1667, 0.2339], ["N", 0.8333, 0.5, 0.2339], ["N", 0.0, 0.8333, 0.2339], ["N", 1.0, 0.3333, 0.2339], ["H", 0.3333, 1.0, 0.2556], ["H", 0.1667, 0.1667, 0.2556], ["H", 0.3333, 0.5, 0.2556], ["H", 0.5, 0.8333, 0.2556], ["H", 0.6667, 0.6667, 0.2556], ["H", 0.6667, 0.1667, 0.2556], ["H", 0.8333, 0.5, 0.2556], ["H", 0.0, 0.8333, 0.2556], ["H", 1.0, 0.3333, 0.2556], ["O", 0.5456, 0.8278, 0.7951], ["O", 0.3323, 0.1794, 0.7792], ["N", 0.2197, 0.5241, 0.681], ["O", 0.3008, 0.8282, 0.9666], ["O", 0.2636, 0.396, 0.6339], ["O", 0.6156, 0.8509, 0.9621], ["N", 0.9085, 0.5355, 0.9122], ["N", 0.2893, 0.5792, 0.964], ["N", 0.3465, 0.1434, 0.8434], ["N", 0.0583, 0.2507, 0.6713], ["O", 0.0195, 0.5277, 0.7689], ["Si", 0.7893, 0.5715, 0.7188], ["Si", 0.4547, 0.3228, 0.8438], ["N", 0.8177, 0.3081, 0.7845], ["O", 0.2056, 0.2856, 0.7468], ["Si", 0.4792, 0.0627, 0.6662], ["O", 0.2782, 0.7538, 0.7178], ["Si", 0.1738, 0.0216, 0.841], ["O", 0.9399, 0.8166, 0.7964], ["Si", 0.8924, 0.3881, 0.753], ["N", 0.0117, 0.0489, 0.9621], ["N", 0.8266, 0.4907, 0.8648], ["O", 0.4981, 0.0671, 0.6324], ["Si", 0.922, 0.0877, 0.8319], ["Si", 0.1725, 0.15, 0.9475], ["Si", 0.6451, 0.9892, 0.9457], ["O", 0.222, 0.3105, 0.9618], ["Si", 0.2311, 0.1553, 0.7528], ["Si", 0.3616, 0.229, 0.6908], ["Si", 0.6324, 0.4741, 0.9484], ["O", 0.4581, 0.6566, 0.7081], ["N", 0.0673, 0.0715, 0.8226], ["Si", 0.4802, 0.1519, 0.9451], ["Si", 0.1843, 0.6488, 0.7658], ["O", 0.5931, 0.6642, 0.8928], ["O", 0.2866, 0.5706, 0.8706], ["O", 0.4416, 0.5935, 0.8088], ["Si", 0.1806, 0.0492, 0.643], ["N", 0.4286, 0.4288, 0.8654], ["N", 0.3294, 0.9175, 0.6774], ["Si", 0.4953, 0.2478, 0.7882], ["B", 0.8152, 0.4111, 0.6951], ["O", 0.489, 0.2081, 0.6787], ["O", 0.9758, 0.3151, 0.7378], ["N", 0.8801, 0.725, 0.7385], ["O", 0.2973, 0.6866, 0.7919], ["O", 0.1427, 0.1617, 0.9152], ["Si", 0.5722, 0.5616, 0.8077], ["O", 0.8506, 0.9755, 0.9204], ["Si", 0.2389, 0.6737, 0.8851], ["N", 0.7976, 0.5249, 0.6835], ["Si", 0.4914, 0.9903, 0.8928], ["O", 0.1292, 0.7018, 0.6648], ["Si", 0.7239, 0.5546, 0.655], ["Si", 0.9464, 0.0862, 0.656], ["Si", 0.0748, 0.1176, 0.8834], ["N", 0.1761, 0.8962, 0.6343], ["N", 0.8241, 0.4366, 0.7256], ["B", 0.8965, 0.038, 0.9461], ["O", 0.6228, 0.0674, 0.6772], ["N", 0.6024, 0.3075, 0.9588], ["B", 0.9565, 0.5469, 0.8826], ["O", 0.7134, 0.8515, 0.753], ["Si", 0.2828, 0.4265, 0.8781], ["Si", 0.9578, 0.34, 0.8051], ["Si", 0.8396, 0.6258, 0.8442], ["N", 0.0293, 0.8159, 0.9209], ["N", 0.1517, 0.8837, 0.7144], ["Si", 0.2953, 0.615, 0.7122], ["Si", 0.7397, 0.7922, 0.6538], ["B", 0.6633, 0.188, 0.7817], ["N", 0.9708, 0.6417, 0.8232], ["O", 0.5419, 0.0477, 0.9597], ["O", 0.5972, 0.2542, 0.7628], ["O", 0.3149, 0.1314, 0.9569], ["N", 0.0503, 0.6298, 0.9642], ["Si", 0.2352, 0.3821, 0.6681], ["Si", 0.3461, 0.4762, 0.9486], ["Si", 0.7031, 0.7319, 0.8666], ["Si", 0.1256, 0.3688, 0.7539], ["N", 0.5545, 0.1528, 0.8072], ["O", 0.1566, 0.2766, 0.8694], ["B", 0.0398, 0.5767, 0.8382], ["Si", 0.1825, 0.599, 0.6528], ["N", 0.3474, 0.4532, 0.9132], ["Si", 0.9822, 0.9793, 0.7916], ["Si", 0.5118, 0.1461, 0.8409], ["O", 0.8434, 0.9333, 0.6725], ["B", 0.0038, 0.844, 0.8936], ["N", 0.0397, 0.4668, 0.6358], ["O", 0.9037, 0.2221, 0.8298], ["O", 0.0521, 0.4761, 0.8259], ["N", 0.5078, 0.387, 0.8098], ["Si", 0.9523, 0.6605, 0.9385], ["Si", 0.0653, 0.7818, 0.8018], ["Si", 0.5037, 0.4979, 0.8973], ["Si", 0.769, 0.9869, 0.8907], ["O", 0.3189, 0.1809, 0.63], ["Si", 0.5216, 0.5594, 0.6976], ["O", 0.5806, 0.3008, 0.8566], ["Si", 0.7738, 0.5339, 0.8948], ["N", 0.6299, 0.6307, 0.6683], ["N", 0.2301, 0.5438, 0.7445], ["Si", 0.9634, 0.3258, 0.6573], ["N", 0.8543, 0.7275, 0.8783], ["N", 0.3039, 0.1413, 0.7225], ["N", 0.5, 0.4983, 0.9615], ["N", 0.0302, 0.045, 0.6317], ["N", 0.3796, 0.3924, 0.687], ["N", 0.6186, 0.458, 0.9118], ["O", 0.6663, 0.8404, 0.6313], ["O", 0.8139, 0.099, 0.9575], ["N", 0.6334, 0.5731, 0.7244], ["Si", 0.6887, 0.9409, 0.7791], ["B", 0.7453, 0.1694, 0.6673], ["Si", 0.7194, 0.707, 0.7499], ["O", 0.3164, 0.6904, 0.6329], ["O", 0.2022, 0.6411, 0.9181], ["N", 0.838, 0.1574, 0.6425], ["O", 0.6647, 0.6267, 0.7798], ["N", 0.0853, 0.6213, 0.8682], ["N", 0.2025, 0.0887, 0.6781], ["N", 0.795, 0.6086, 0.9577], ["N", 0.6918, 0.6391, 0.8364], ["N", 0.1386, 0.7826, 0.7695], ["B", 0.2033, 0.0269, 0.7048], ["O", 0.6882, 0.8702, 0.8656], ["B", 0.2554, 0.8503, 0.7041], ["O", 0.6632, 0.065, 0.7694], ["N", 0.8361, 0.9917, 0.8006], ["B", 0.2148, 0.841, 0.6574], ["N", 0.8277, 0.3086, 0.678], ["O", 0.5463, 0.0517, 0.8619], ["Si", 0.2157, 0.6726, 0.9514], ["O", 0.8244, 0.7104, 0.6366], ["N", 0.9126, 0.0797, 0.8709], ["O", 0.0853, 0.3377, 0.7875], ["O", 0.6627, 0.436, 0.6311], ["B", 0.4275, 0.7023, 0.7981], ["O", 0.3605, 0.8369, 0.8863], ["N", 0.6354, 0.9963, 0.9096], ["O", 0.1787, 0.8975, 0.8235], ["N", 0.0925, 0.975, 0.8748], ["N", 0.0736, 0.0019, 0.7597], ["Si", 0.0568, 0.8422, 0.7457], ["O", 0.4518, 0.0897, 0.9132]]}, "definitions": "The barrier for holes is the channel's valence edge less the insulator's, and that for electrons is the insulator's conduction edge less the channel's. By our own rule, the glass's valence edge passes over one filled level for every 20 anions, which in oxides usually puts it 0.2 to 0.7 eV under the highest, and with nitrogen can put it further. Its conduction edge passes over up to as many empty levels that are spread over fewer than ten atoms.", "run_times": ["r²SCAN and HSE06 on the channel's crystal (4 atoms): 11 s on 16 vCPUs (Intel Xeon).", "melt, quench and vibrations of the glass with PET-MAD, 6 runs (126 atoms): 1,776 to 2,958 s each on 4 vCPUs (AMD EPYC).", "r²SCAN relaxation of the glass in the DFT code, with no result, 2 runs: 561 to 860 s each on 16 vCPUs (Intel Xeon).", "r²SCAN relaxation of the glass in the DFT code, 4 runs (126 atoms): 161 to 242 s each on 16 vCPUs (Intel Xeon).", "levels of the glass in the DFT code, once with HSE06 and twice with dielectric-dependent PBE0, 4 runs (126 atoms): 250 to 568 s each on 16 vCPUs (Intel Xeon).", "melt and quench of the insulator on the channel with PET-MAD, 10 runs (314 atoms): 845 to 1,310 s each on 16 vCPUs (AMD EPYC, Intel Xeon).", "r²SCAN relaxation of the stack in the DFT code, 10 runs (404 atoms): 379 to 2,230 s each on 16 vCPUs (Intel Xeon)."]}